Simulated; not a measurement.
{"formula": "NbPdZn", "space_group": "Cmcm", "property": "plasma frequency and Fermi velocity", "method": {"name": "r²SCAN", "program": "The DFT code and BoltzTraP2 26.3.1", "known_error": "In our tests on 28 metals, its plasma frequencies missed the measured ones by 13% in the median and were mostly too high, most of all in the magnets Fe and FeSn, at 1.7 and 2.6 times the measured."}, "notes": ["BoltzTraP2 interpolated the bands from 965 irreducible k-points. The sums over the Fermi surface are at 300 K, without spin–orbit coupling. The plasma frequency is Drude's, unscreened. All electrons are taken to have one mean free path λ, which isn't calculated. Correlations that make electrons heavier are left out."], "values": {"plasma_frequency_eV": 5.42, "rms_fermi_velocity_1e5_m_per_s": 6.13, "resistivity_times_mean_free_path_1e-16_ohm_m2": 11.9, "lowest_plasma_frequency_eV": 4.3, "highest_plasma_frequency_eV": 5.96, "resistivity_times_mean_free_path_along_best_axis_1e-16_ohm_m2": 10.2, "resistivity_times_mean_free_path_along_worst_axis_1e-16_ohm_m2": 15.1}, "structure": {"cell": {"a": 3.277, "b": 13.354, "c": 4.202}, "sites": [["Nb", "4c", 0, 0.2487, 0.25], ["Pd", "4c", 0, 0.9182, 0.25], ["Zn", "4c", 0, 0.5764, 0.25]], "relaxed_in": "r²SCAN", "starting_structure": "a calculated one from the Alexandria database"}, "ground_state": {"method": "r²SCAN", "program": "dft", "energy_above_hull_meV_per_atom": 67, "magnetic_order": "none"}, "notes_on_the_results": {"notes": ["The plasma frequency is 5.96 eV along c, 5.84 along a and 4.30 along b, with a root mean square of 5.42. On their own k-mesh, these sums have 0.46 states per eV and atom at the Fermi level.", "The resistivity times λ is 10.2 × 10⁻¹⁶ Ω m² along a, 11.2 along c and 15.1 along b, with a harmonic mean of 11.9."]}, "run_times": {"this_property": ["r²SCAN single point with band energies, 3 runs (6 atoms, 450 k-points): from 9 s (bands at 168 k-points) to 12 s (bands at 320 k-points) on 4 vCPUs (AMD EPYC), summing to 32 s.", "r²SCAN single point with band energies, 2 runs (6 atoms, 450 k-points): 9 s (bands at 390 k-points) and 10 s (bands at 965 k-points) on 16 vCPUs (AMD EPYC).", "BoltzTraP2, band interpolation and Boltzmann transport, 3 runs (6 atoms, 4 bands): from 10 s (168 irreducible k-points) to 14 s (965 irreducible k-points) on 4 vCPUs (Intel Xeon), summing to 34 s.", "Together these used 9.5 vCPU-minutes."]}}